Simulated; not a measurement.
{"formula": "Sc5Rh6Zn", "space_group": "Immm", "property": "electric field gradients and quadrupole couplings", "method": {"name": "r²SCAN", "program": "dft", "known_error": "In our tests on 74 crystals, 83 quadrupole couplings of various elements lay typically 10% from the measured ones, and within 25% four times in five, though small ones can be far off."}, "caution": "Some of these results are doubtful; see the notes after them.", "structure": {"cell": {"a": 4.474, "b": 6.371, "c": 13.4}, "sites": [["Sc", "2a", 0, 0, 0], ["Sc", "4i", 0, 0, 0.3431], ["Sc", "4j", 0.5, 0, 0.1699], ["Rh", "4h", 0, 0.2541, 0.5], ["Rh", "8l", 0, 0.2499, 0.166], ["Zn", "2d", 0.5, 0, 0.5]], "relaxed_in": "r²SCAN", "starting_structure": "a calculated one from the Alexandria database"}, "values": {"sites": null}, "ground_state": {"method": "r²SCAN", "program": "dft", "energy_above_hull_meV_per_atom": 5, "magnetic_order": "none"}, "notes_on_the_results": {"notes": ["The gradients are for atoms at rest. Vzz is the tensor's principal value of largest size, in 10²¹ V/m², and η its asymmetry. C_Q is the size of eQVzz/h, for ⁴⁵Sc, which has spin 7/2 and Q = −220 mb (Stone, IAEA, INDC(NDS)-0833, 2021). A site's number counts its element's sites in the structure's order. None is given as a value, since a gradient at Sc didn't settle.", "At Sc1, Vzz = −1.26 along a and η = 0.40, so ⁴⁵Sc has C_Q = 6.72 MHz and its highest NQR line at 1.42 MHz. A coarser mesh of k-points changes it by 6%.", "The gradient at Sc2 didn't settle, since its Vzz of about +0.32 changes by 0.08 on a coarser mesh of k-points.", "The gradient at Sc3 didn't settle, since its Vzz of about +0.27 changes by 0.09 on a coarser mesh of k-points.", "Vzz at other sites: Rh1 +4.99 (with η = 0.96, so of unsure sign), Rh2 −4.74, Zn −0.39 (with η = 0.99, so of unsure sign).", "At another element's site that isn't called unsure, a coarser mesh of k-points may change the gradient by up to a quarter, or by 0.04 × 10²¹ V/m² where it is small."]}, "run_times": {"this_property": ["r²SCAN single point with electric field gradients, 2 runs (12 atoms): 7 s (480 k-points) and 20 s (960 k-points) on 16 vCPUs (AMD EPYC)."]}}